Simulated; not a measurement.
{"formula": "BiTeCl", "space_group": "P6_3mc", "property": "the band gap in the modified Becke–Johnson potential, a semilocal stand-in for a hybrid", "method": {"name": "the mBJ potential, starting from the crystal as relaxed in r²SCAN+rVV10", "program": "VASP 6.6.1", "run_in": "mBJ", "in_general": "Tran and Blaha's potential (2009) is made for gaps. It is self-consistent on the ground state's structure and magnetic order, without spin–orbit coupling. In our tests against measured gaps, it erred by 0.2 eV without bias for 29 common s–p semiconductors, where r²SCAN was 0.55 too low. mBJ averaged 0.7 too low for wide-gap insulators, 0.4 for empty d shells and 1.3 for copper(I). Open d shells can be far off. VASP gives the potential and its levels, and our own scripts find the band edges.", "caveats": ["The authors of mBJ fitted its two parameters to the measured band gaps of 23 solids, and this crystal may have been among them."]}, "values": {"band_gap_in_mBJ_in_eV": 1.79, "excess_of_the_least_direct_gap_over_the_band_gap_in_mBJ_in_eV": 0.02}, "structure": {"cell": {"a": 4.257, "c": 12.628}, "sites": [["Bi", "2b", "1/3", "2/3", 0], ["Te", "2b", "1/3", "2/3", 0.3619], ["Cl", "2a", 0, 0, 0.1324]], "relaxed_in": "r²SCAN+rVV10", "starting_structure": "a calculated one from the Materials Project"}, "notes_on_the_results": {"notes": ["Band gap in mBJ, by VASP, on the structure that r²SCAN+rVV10 gave: 1.79 eV, indirect, from a point near k = (0.04, 0.02, 0) to Γ. At their nearest, the two edges' k-points lie 0.09 Å⁻¹ apart. The least direct gap is 1.81 eV, at Γ. Here k is in the reciprocal axes of the conventional cell.", "The potential's strength c, which follows from the cell's mean of |∇ρ|/ρ, is 1.26. Becke and Johnson's own potential has c = 1.", "Band gap in r²SCAN+rVV10 itself, by our DFT code in the ground state: 1.51 eV, indirect, from a point near k = (0.03, 0.02, 0) to Γ."]}, "run_times": {"this_calculation": ["VASP, mBJ ground state and band-edge search (6 atoms, 54 k-points): 3.8 min on 16 vCPUs (AMD EPYC)."]}}